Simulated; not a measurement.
{"formula": "Cu2MgSiTe4", "space_group": "I-42m", "property": "piezoelectric response", "method": {"name": "r²SCAN+rVV10, from the Berry phases and stresses of strained cells, the Born charges and the vibrations at Γ, at 0 K, with the response to a field in r²SCAN", "program": "our DFT code", "known_error": "In our tests of r²SCAN on three crystals like wurtzite, d₃₃ was 2 to 20% from the measured one, and a soft crystal's coefficients, or those whose electrons' and atoms' parts largely cancel, can be much further off."}, "notes": ["The coefficients are the independent ones of one domain, in Voigt's notation, with x along a and y in the plane of a and b. e is for a held strain, and d for a free crystal. Both change sign in the inverted crystal.", "The values leave out spin–orbit coupling.", "The remaining notes are on the crystal's structure and ground state.", "r²SCAN+rVV10 puts Cu's and Ag's filled d levels too high, so such a compound's gap is typically 0.6 to 1.1 eV too narrow, and can close.", "With spin–orbit coupling a gap in r²SCAN+rVV10 is usually too narrow, so it needn't be nearer the real one than the gap without."], "caution": "Some of these results are doubtful; see the notes after them.", "structure": {"cell": {"a": 6.11, "c": 11.741}, "sites": [["Cu", "4d", 0, 0.5, 0.25], ["Mg", "2a", 0, 0, 0], ["Si", "2b", 0, 0, 0.5], ["Te", "8i", 0.232, 0.232, 0.3667]], "relaxed_in": "r²SCAN+rVV10", "starting_structure": "a calculated one, made by putting other elements into a structure from the Materials Project or the Crystallography Open Database and relaxing it with the learned potential PET-OMat"}, "values": {"largest_longitudinal_e_C_per_m2": 0.03, "largest_longitudinal_d_pC_per_N": 0.5, "largest_shear_d_pC_per_N": 1.2, "size_of_hydrostatic_d_pC_per_N": 0.0, "largest_longitudinal_g_mV_m_per_N": 5.6, "largest_thickness_coupling_k2_percent": 0.0, "largest_shear_thickness_coupling_k2_percent": 0.0, "largest_clamped_film_e31f_C_per_m2": 0.04, "largest_harvesting_figure_GPa": 0.01, "e_C_per_m2": {"e14": -0.04, "e36": -0.01}, "d_pC_per_N": {"d14": -1.2, "d36": -0.4}, "elastic_constants_GPa": {"C11": 75.2, "C12": 47.1, "C13": 45.2, "C33": 71.2, "C44": 30.5, "C66": 31.4}}, "ground_state": {"method": "r²SCAN+rVV10", "program": "our DFT code", "energy_above_hull_meV_per_atom": 25, "magnetic_order": "none"}, "repeats": [{"of": "piezoelectricity", "report": ["VASP relaxed the crystal again, and strained it with its atoms held, for the stress, the forces and the Berry phase in r²SCAN+rVV10. Its vibrations at Γ and Born charges then give the atoms' shifts and what they add. The electronic permittivity, on which k² and g rest in part, is our DFT code's.", "Piezoelectric stress coefficients, with x along a and y in the plane of a and b: e₁₄ = −0.04 and e₃₆ = −0.01 C/m². Strain coefficients, for a free crystal: d₁₄ = −1.4 and d₃₆ = −0.3 pC/N. In the same axes, an inverted copy of the crystal has the opposite signs.", "Elastic constants, with the atoms free and no field: C₁₁ = 75.5, C₁₂ = 46.8, C₁₃ = 45.3, C₃₃ = 70.9, C₄₄ = 30.8 and C₆₆ = 31.6 GPa.", "The longitudinal e is largest in size along (x, y, z) = (0.58, 0.58, 0.58), at −0.04 C/m². Of that, +0.52 comes from the electrons with the atoms held, and −0.56 from the atoms' shifts.", "A plate's most nearly longitudinal thickness vibration has a coupling k² of under 0.1%, however the plate is cut. A shear thickness vibration's k² is up to 0.1%, with the normal along the lattice's [110]. Its motion is along (x, y, z) = (0.00, 0.00, 1.00), with an e of 0.04 C/m² in size and a stiffness at zero field of 30.8 GPa. The static permittivity along that normal is 10.5.", "In a film that its substrate holds in the plane, the transverse coefficient e₃₁,f, which is the charge on its faces for a stretch in the plane, is up to 0.04 C/m² in size, with the film's normal along a. The harvesting figure e₃₁,f²/ε is under 0.1 GPa.", "In size, the largest longitudinal d is 0.6 pC/N, along (x, y, z) = (0.58, 0.58, 0.58). The largest voltage coefficient g of a plate with electrodes on its faces, which is d over the free crystal's permittivity, both along its normal, is 6.2 mV m/N, along (x, y, z) = (0.58, 0.58, 0.57). The largest shear coefficient of any cut is 1.4 pC/N in size, with the field along a, and the shear in the plane normal to the field. The crystal isn't polar, so an equal pressure on all sides gives no polarisation.", "No total e here reaches 0.1 C/m², and two programs' values can differ by 0.02 C/m², so e and the figures that follow from it are rough.", "The repeat of the piezoelectricity took the electronic permittivity from our DFT code, so it doesn't test that."], "run_times": {"this_calculation": ["The learned potential PET-OMat, finite-difference Hessian to precondition DFT's relaxation (8 atoms): 8 s on 4 vCPUs (AMD EPYC).", "Our DFT code, r²SCAN+rVV10 finite-difference Γ-point phonons with their ground state (8 atoms, 5×5×5 k-mesh): 43 s on 16 vCPUs (AMD EPYC).", "Our DFT code, r²SCAN DFPT permittivity and Born charges with their ground state (8 atoms, 5×5×5 k-mesh, 7×7×7 k-mesh for the density and further k-points of its own for the field's response): 51 s on 16 vCPUs (AMD EPYC)."]}}], "notes_on_the_results": {"notes": ["The longitudinal e is largest in size along (x, y, z) = (0.58, 0.58, 0.58), at −0.03 C/m². Of that, +0.53 comes from the electrons with the atoms held, and −0.56 from the atoms' shifts.", "A plate's most nearly longitudinal thickness vibration has a coupling k² of under 0.1%, however the plate is cut. A shear thickness vibration's k² is under 0.1% in any cut.", "In a film that its substrate holds in the plane, the transverse coefficient e₃₁,f, which is the charge on its faces for a stretch in the plane, is up to 0.04 C/m² in size, with the film's normal along a. The harvesting figure e₃₁,f²/ε is under 0.1 GPa.", "In size, the largest longitudinal d is 0.5 pC/N, along (x, y, z) = (0.58, 0.58, 0.58). The largest voltage coefficient g of a plate with electrodes on its faces, which is d over the free crystal's permittivity, both along its normal, is 5.6 mV m/N, along (x, y, z) = (0.58, 0.58, 0.57). The largest shear coefficient of any cut is 1.2 pC/N in size, with the field along a, and the shear in the plane normal to the field. The crystal isn't polar, so an equal pressure on all sides gives no polarisation.", "No total e here reaches 0.1 C/m², and two programs' values can differ by 0.02 C/m², so e and the figures that follow from it are rough."]}, "run_times": {"this_property": ["Our DFT code, r²SCAN+rVV10 finite-difference Γ-point phonons with their ground state (8 atoms, 5×5×5 k-mesh): 6 s on one H100 GPU.", "Our DFT code, r²SCAN DFPT permittivity and Born charges with their ground state (8 atoms, 5×5×5 k-mesh, further k-points of its own for the field's response): 84 s on 4 vCPUs (AMD EPYC).", "Our DFT code, r²SCAN+rVV10 single point with Berry-phase polarisation, 5 runs (8 atoms, 6×6×6 k-mesh): 56 s to 1.9 min each on 4 vCPUs (AMD EPYC), summing to 7.3 min.", "Together these used 35 vCPU-minutes and 6 s of an H100."]}}